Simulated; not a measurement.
{"formula": "LiRaCuF6", "space_group": "P312", "property": "electric field gradients and quadrupole couplings", "method": {"name": "r²SCAN", "program": "dft", "known_error": "In our tests on 74 crystals, none a known magnet or with a U, 83 quadrupole couplings lay typically 10% from the measured ones, but small ones can be far off, and in four salts with nearly degenerate d orbitals Fe's Mössbauer splittings were mostly 1.6 to 3 times too large."}, "notes": ["The gradients are for atoms at rest. Vzz is the tensor's principal value of largest size. A coupling is the size of eQVzz/h, for the isotope's tabulated quadrupole moment Q (Stone, IAEA, INDC(NDS)-0833, 2021).", "We haven't compared a gradient at Ra with measurement, so the known error doesn't cover it.", "The gradients are those of the magnetic state, whose order, uneven filling of the orbitals or slight distortion can give a site a gradient or an asymmetry that the structure's symmetry forbids. Where it makes a site's atoms differ, the largest is given. An NQR line leaves out the hyperfine field of that order, which would split it.", "The values leave out spin–orbit coupling.", "The remaining notes are on the crystal's structure and ground state.", "Nearly all the compounds of Ra from which the hull is built are copies of like elements' compounds, so a missing competing phase is likelier than usual.", "r²SCAN can choose the wrong magnetic order, or give one to a crystal that really has none."], "caution": "The crystal's structure or ground state is in some doubt; see the notes after the results.", "structure": {"cell": {"a": 5.231, "c": 5.704}, "sites": [["Li", "1a", 0, 0, 0], ["Ra", "1d", "1/3", "2/3", 0.5], ["Cu", "1e", "2/3", "1/3", 0], ["F", "6l", 0.3526, 0.061, 0.1922]], "relaxed_in": "r²SCAN", "starting_structure": "a guess, made by putting other elements into another crystal's structure, with its cell estimated from like compounds, by learned potentials and a fit to DFT's volumes"}, "values": {"sites": {"Li": {"Vzz_1e21_V_per_m2": 0.015, "asymmetry": 0.0, "isotope": "7Li", "quadrupole_coupling_size_MHz": 0.015, "highest_NQR_line_MHz": 0.007}, "Ra": {"Vzz_1e21_V_per_m2": -26.8, "asymmetry": 0.0}, "Cu": {"Vzz_1e21_V_per_m2": 0.71, "asymmetry": 0.01, "Vzz_axis": "along c", "isotope": "63Cu", "quadrupole_coupling_size_MHz": 3.79, "highest_NQR_line_MHz": 1.89}, "F": {"Vzz_1e21_V_per_m2": 11.9, "asymmetry": 0.08}}}, "ground_state": {"method": "r²SCAN", "program": "dft", "energy_above_hull_meV_per_atom": 1, "magnetic_order": "antiferromagnetic"}, "notes_on_the_results": {"notes": ["By Löwdin's projections, Cu's d orbitals hold 8.78 electrons, and dxy + dx²−y² − (dxz + dyz)/2 − dz² is +0.02, with z along the axis of Vzz. These counts move charge from anions to cations, so they compare only between sites with like neighbours, and to about 0.03 electron. A positive imbalance makes Vzz more positive, but uneven p orbitals, which aren't counted, often outweigh it.", "The remaining notes are on the crystal's structure and ground state.", "Without a U, the gap in r²SCAN of a compound with moments on an open d shell can be several times too narrow."]}, "run_times": {"this_property": ["r²SCAN single point with electric field gradients (18 atoms, 168 k-points, spin-polarised): 64 s on 16 vCPUs (AMD EPYC).", "r²SCAN single point (18 atoms, 168 k-points, spin-polarised): 2.2 min on 16 vCPUs (Intel Xeon).", "Together these used 52 vCPU-minutes."]}}